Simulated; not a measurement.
{"formula": "BaPdScSe3", "space_group": "Pnma", "property": "plasma frequency and Fermi velocity", "method": {"name": "r²SCAN+rVV10", "program": "The DFT code and BoltzTraP2 26.3.1", "known_error": "In our tests on 28 metals, its plasma frequencies missed the measured ones by 13% in the median and were mostly too high, most of all in the magnets Fe and FeSn, at 1.7 and 2.6 times the measured."}, "notes": ["BoltzTraP2 interpolated the bands from 180 irreducible k-points. The sums over the Fermi surface are at 300 K, without spin–orbit coupling. The plasma frequency is Drude's, unscreened. All electrons are taken to have one mean free path λ, which isn't calculated. Correlations that make electrons heavier are left out."], "caution": "Some of these results are doubtful; see the notes after them.", "structure": {"cell": {"a": 13.903, "b": 4.09, "c": 10.47}, "sites": [["Ba", "4c", 0.2307, 0.25, 0.0468], ["Pd", "4c", 0.5018, 0.25, 0.5875], ["Sc", "4c", 0.0228, 0.25, 0.3352], ["Se", "4c", 0.0931, 0.25, 0.5741], ["Se", "4c", 0.3565, 0.25, 0.7652], ["Se", "4c", 0.404, 0.25, 0.3695]], "relaxed_in": "r²SCAN+rVV10", "starting_structure": "a calculated one from the Open Quantum Materials Database"}, "values": {"plasma_frequency_eV": 1.51, "rms_fermi_velocity_1e5_m_per_s": 2.8, "resistivity_times_mean_free_path_1e-16_ohm_m2": 63.0, "lowest_plasma_frequency_eV": 0.36, "highest_plasma_frequency_eV": 2.54, "resistivity_times_mean_free_path_along_best_axis_1e-16_ohm_m2": 22.7, "resistivity_times_mean_free_path_along_worst_axis_1e-16_ohm_m2": 739}, "ground_state": {"method": "r²SCAN+rVV10", "program": "dft", "energy_above_hull_meV_per_atom": 51, "magnetic_order": "none"}, "notes_on_the_results": {"notes": ["The plasma frequency is 2.54 eV along b, 0.52 along c and 0.36 along a, with a root mean square of 1.51. On their own k-mesh, these sums have 0.28 states per eV and atom at the Fermi level.", "The resistivity times λ is 22.7 × 10⁻¹⁶ Ω m² along b, 440 along c and 739 along a, with a harmonic mean of 63.0.", "Its free electrons move almost only along one direction. Such a metal often opens a gap by a Peierls distortion, which needs a larger cell or less symmetry than the relaxation allows."]}, "run_times": {"this_property": ["r²SCAN+rVV10 single point with band energies, 5 runs (24 atoms, 84 k-points): from 23 s (bands at 78 k-points) to 2.5 min (bands at 320 k-points) on 16 vCPUs (AMD EPYC), summing to 6.0 min.", "BoltzTraP2, band interpolation and Boltzmann transport, 3 runs (24 atoms, 9 bands): from 2 s (36 irreducible k-points) to 3 s (180 irreducible k-points) on 4 vCPUs (AMD EPYC), summing to 7 s.", "Together these used 97 vCPU-minutes."]}}